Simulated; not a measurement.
{"formula": "Ca4Ag3Si", "space_group": "R-3m", "property": "optical response and colour of a metal", "method": {"name": "r²SCAN", "program": "dft", "known_error": "In our tests on 21 metals, its reflectance near 633 nm missed the measured one by 4 percentage points in the median, but by 19 to 28 in copper, TiN and AuAl₂, and in an earlier test by 38 in VN."}, "notes": ["The spectrum is that of independent particles, without local fields or spin–orbit coupling. The free electrons' damping isn't calculated, but taken as 0.1 eV. The transitions between bands are smeared by 0.1 eV, and their lifetimes, which would smooth peaks and dips, are left out.", "A reflectance is a flat surface's at normal incidence, and the colour is that of its mirror reflection in daylight. They and ε are means over polarisations. The film is free-standing and has that mean ε, and the sunlight is AM1.5G. The sphere is far smaller than the wavelength, and a value for a range is a mean over photon energy. The dip is the lowest clear local minimum from 390 to 750 nm, and its place is only rough.", "r²SCAN puts the filled d bands of Ag too high, so any transitions from them begin too low, in a true metal by some tenths of an eV.", "The lowest plasmon is taken as the first energy at which ε₁ rises through zero with an ε₂ under 2, or under 5 if that zero is sharp. The strongest peak of energy loss can lie far higher. Over 8 eV ε₁ often grazes zero, so the plasmon can be many eV wide, and another zero could have counted. Its energy hasn't been tested against measurement."], "values": {"unscreened_plasma_energy_of_free_electrons_eV": 4.07, "least_unscreened_plasma_energy_over_polarisations_eV": 3.98, "polarisation_of_plasmon_and_onset": "none, as they are those of the mean ε", "lowest_plasmon_eV": 11.06, "interband_onset_eV": null, "reflectance_percent": {"450 nm": 40, "550 nm": 57, "633 nm": 68, "650 nm": 69}, "permittivity_at_633_nm": {"ε1": -8.6, "ε2": 8.2}, "dip_in_reflectance": {"wavelength_nm": 480, "reflectance_percent": 38}, "interband_ε2": {"0.5 eV": 32, "0.75 eV": 21, "1 eV": 33, "1.25 eV": 37, "1.5 eV": 18, "2 eV": 7.6, "3 eV": 8.3, "5 eV": 4.7}, "plasmonic_quality_−ε1/ε2_at_633_nm": 1.1, "colour_CIELAB": {"L*": 80, "a*": 6, "b*": 18, "C*": 19}, "sunlight_absorbed_by_an_opaque_piece_percent": 37, "daylight_through_a_10_nm_film_percent": 50, "width_of_hyperbolic_range_eV": 0.0, "absorption_of_a_small_sphere_in_water_um2_per_um3": {"400 to 700 nm": 33, "700 to 1350 nm": 4.9}, "mean_interband_ε2_from_800_to_2500_nm": 28}, "structure": {"cell": {"a": 5.145, "c": 25.596}, "sites": [["Ca", "6c", 0, 0, 0.1282], ["Ca", "6c", 0, 0, 0.3783], ["Ag", "3a", 0, 0, 0], ["Ag", "6c", 0, 0, 0.2555], ["Si", "3b", 0, 0, 0.5]], "relaxed_in": "r²SCAN", "starting_structure": "a calculated one from the Alexandria database"}, "ground_state": {"method": "r²SCAN", "program": "dft", "energy_above_hull_meV_per_atom": 39, "magnetic_order": "none"}, "notes_on_the_results": {"notes": ["The free electrons' plasma energy is 4.07 eV (4.1 across c and 4.0 along c). The mean ε₁ first rises through zero at 0.89 eV, but with an ε₂ of 28 that is too damped to count as a plasmon. The lowest zero that is sharp, or has little loss, is the plasmon at 11.06 eV.", "Up to 8 eV, the mean ε₂ of the transitions between bands has local peaks of 41 at 1.2 eV, 8.4 at 3.0 eV and 4.9 at 5.2 eV. It is already over 1 at 0.3 eV, the lowest energy that is looked at, so no onset is given. A clear window, in which it stays under 1 just above the plasmon, is looked for only where the plasmon lies under 5 eV.", "At 633 nm, depending on the polarisation, it reflects 71% across c and 61% along c, a contrast of 10 points.", "Between 0.5 and 5 eV, a small sphere of it in water absorbs with its most prominent peak at 3.76 eV, where its cross-section for each volume is 99 μm² per μm³ and ε is −2.6 + 3.6i for the polarisation that absorbs most. The sphere's plasmon needs ε₁ near −3.5 and a small ε₂.", "From 7.48 eV to 7.74 eV, ε₁ is negative for one polarisation and positive for another, and that is the widest of several such stretches. But to count as hyperbolic it has to be larger in size than ε₂ in both, and no such range is 0.05 eV wide. Within that stretch it comes nearest at 7.68 eV, where ε is 0.09 + 2.5i across c and −0.11 + 2.5i along c."]}, "run_times": {"this_property": ["r²SCAN single point with independent-particle optics (8 atoms, 338 k-points, 169-point k-mesh for the optics, 127 bands, k·p interpolation between the k-points): 2.0 min on 4 vCPUs (AMD EPYC)."]}}